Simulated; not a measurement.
{"formula": "TlScGa2Br6", "space_group": "R3", "property": "refractive index and optical absorption", "method": {"name": "r²SCAN+rVV10 by independent particles, moved to HSE06's gap, without excitons, local fields, phonons or spin–orbit coupling", "program": "dft", "known_error": "In our tests on 54 crystals with direct gaps over 1.2 eV, it missed the refractive index measured below the gap by 3% on average, while Abbe numbers were about a quarter too high, and absorption near the edge was often only half the measured."}, "notes": ["If p, d or f levels of Tl form a band edge, spin–orbit coupling mixes them, which can brighten a weak or forbidden transition, though not one that parity forbids, and can shrink the spread between polarisations.", "The onsets share the error of HSE06's gap. In our tests on 150 semiconductors to which it gave 1 to 4 eV, HSE06 missed the measured gap by 0.3 eV on average, and was up to about 1 eV too narrow in ionic ones.", "In our tests on five halides of Tl or Pb, HSE06's gap with the coupling was 0.4 to 1.0 eV narrower than the measured one.", "The remaining notes are on the crystal's structure and ground state.", "The gap of a halide in r²SCAN+rVV10 is typically 25 to 35% too narrow, by our tests."], "values": {"refractive_index_at_long_wavelengths": 2.13, "electronic_permittivity": 4.52, "refractive_index_at_589_nm": 2.25, "refractive_index_at_589_nm_by_polarisation": {"across c": 2.27, "along c": 2.2}, "birefringence_at_long_wavelengths": 0.053, "birefringence_at_589_nm": 0.077, "abbe_number": 11, "onset_of_direct_absorption_at_1_per_μm_eV": 3.12, "onset_above_band_gap_eV": 0.18, "onset_of_direct_absorption_at_10_per_μm_eV": 3.46, "direct_absorption_at_589_nm_per_μm": 0, "efficiency_of_an_ideal_solar_cell_0.5_μm_thick_by_direct_absorption_percent": 3.0}, "structure": {"cell": {"a": 7.601, "c": 19.821}, "sites": [["Tl", "3a", 0, 0, 0], ["Sc", "3a", 0, 0, 0.489], ["Ga", "3a", 0, 0, 0.2929], ["Ga", "3a", 0, 0, 0.8095], ["Br", "9b", 0.0201, 0.7309, 0.4056], ["Br", "9b", 0.0157, 0.2957, 0.5621]], "relaxed_in": "r²SCAN+rVV10", "starting_structure": "a calculated one from the Alexandria database"}, "ground_state": {"method": "r²SCAN+rVV10", "program": "dft", "energy_above_hull_meV_per_atom": 122, "magnetic_order": "none"}, "notes_on_the_results": {"notes": ["Every transition is moved up by 0.74 eV, which makes the least direct gap 3.12 eV, as in HSE06. The band gap in HSE06 is 2.94 eV, and without phonons nothing is absorbed between the two.", "The transition across r²SCAN+rVV10's least direct gap, at Γ, is weak: its Kane energy 2|p|²/m is 0.84 eV, as a mean over polarisations (1.3 across c and 0.00 along c). That is summed over the 2 transitions within about 0.03 eV of the lowest. The first transition at that point whose mean Kane energy is 1 eV or more lies 1.72 eV higher.", "Some polarisation reaches 1 per μm at 3.12 eV, and at 3.33 eV all of them do, a spread of 0.22 eV. By axis, it is first reached at 3.12 eV across c and 3.33 eV along c.", "Up to 10 eV, the mean ε₂, smoothed by 0.1 eV, has peaks of 3.1 at 3.7 eV, 6.3 at 5.1 eV and 6.6 at 6.7 eV.", "Sunlight (AM1.5G) offers 2.2 mA/cm² above the band gap of 2.94 eV, of which a film 500 nm thick on a mirror, with no reflection at its front, absorbs 1.3 by direct transitions. With only the radiative loss of a perfect absorber with that gap, a film's efficiency would be 3.0%.", "Spin–orbit coupling, which is left out, narrows the band gap by 0.08 eV, but hardly changes the least direct one."]}, "run_times": {"this_property": ["HSE06 single point with band energies (10 atoms, 3×3×3 k-mesh, bands at 3 k-points): 63 s on 16 vCPUs (Intel Xeon).", "r²SCAN+rVV10 single point with independent-particle optics (10 atoms, 4×4×4 k-mesh, 109 bands, k·p interpolation between the k-points): 61 s on 4 vCPUs (Intel Xeon).", "r²SCAN+rVV10 single point with independent-particle optics (10 atoms, 4×4×4 k-mesh, 1 k-point for the optics, 26 empty bands): 74 s on 4 vCPUs (Intel Xeon).", "Together these used 26 vCPU-minutes."]}}